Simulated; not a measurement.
{"formula": "InAlN2", "space_group": "I-42d", "property": "point defect", "of": {"defect": "Si on Al's site"}, "method": {"name": "r²SCAN supercell at one k-point, searched from several starting structures in PBEsol, corrected for its size, and set against HSE06's band edges", "program": "VASP 6.6.1, with our DFT code for the band edges and the permittivity, and pydefect 0.10.1 for the correction", "known_error": "Twenty donors' levels were 0.15 eV from measured ones on average, but the seven deeper than 0.1 eV were 0.4 off and the worst 1.4; formation energies were 0.5 eV off for Schottky and Frenkel pairs, nearly all in halides, and a like calculation of neutral oxygen vacancies was 0.8 eV off."}, "notes": ["Charges from +1 to −1 were calculated, in a supercell of 80 atoms whose images lie 10.3 Å apart. There, at one mean-value k-point, away from Γ, VASP relaxed six defect structures with PBEsol, and then, with r²SCAN, the best at each charge that the defect held. A relaxation stops, often at its first step in the second functional, once it is predicted to gain under 4 meV more in the first or 8 meV in the second, and that gain is counted. One that runs out of steps may have up to 50 meV left. The size correction (after Kumagai and Oba) uses a static permittivity of 10.1 to 10.4 by axis.", "The remaining notes are on the crystal's structure and ground state.", "The gap in r²SCAN is typically 20 to 30% too narrow, by our tests."], "caution": "Some of these results are doubtful; see the notes after them.", "values": {"host_band_gap_eV": 2.54, "stable_charges": [1, 0], "transition_levels": [{"charges": "+1/0", "above_valence_band_eV": 2.51, "below_conduction_band_eV": 0.03, "kind": "shallow donor"}], "formation_energy_with_fermi_level_at_valence_band_top_eV": {"+1": -2.27, "0": 0.24}, "formation_energy_with_fermi_level_in_mid_gap_eV": -1.0, "growth_for_these_energies": {"chemical_potentials_from_elements_at_0_K_eV": {"Si": -2.73, "Al": -3.06}, "in_equilibrium_with": ["the phases into which the crystal would decompose, in its place", "elemental In", "solid AlN from the Materials Project", "solid Si₃N₄ from the Materials Project"]}}, "structure": {"cell": {"a": 4.707, "c": 9.184}, "sites": [["In", "4a", 0, 0, 0], ["Al", "4b", 0, 0, 0.5], ["N", "8d", 0.2985, 0.25, 0.125]], "relaxed_in": "r²SCAN", "starting_structure": "a calculated one from the Alexandria database"}, "ground_state": {"method": "r²SCAN", "program": "our DFT code", "energy_above_hull_meV_per_atom": 35, "magnetic_order": "none"}, "notes_on_the_results": {"notes": ["Aligned by the mean electrostatic potential, HSE06's valence-band top lies 0.59 eV below r²SCAN's, and its conduction-band bottom 0.11 eV above r²SCAN's, whose gap is 1.84 eV with the supercell's settings. Unless it is said below, a deep level stays put while those edges move, so its depth changes by that edge's shift.", "The level (+1/0) is shallow: no deeper state of its electron was found by a search that began in PBEsol, and a hydrogen-like model with a calculated band mass of 0.21 free-electron masses binds it by roughly 0.028 eV.", "At a charge of +1, it has 4 N at 1.78 Å, where Al had 4 N at 1.90 Å.", "By these energies the crystal can't form from N₂ at 1000 K and 1 bar (−1.03 eV for N), so, of the growths that its competing phases allow, the one that needs the least of that gas is taken, whether or not it is the best. These energies put the crystal 35 meV per atom above its competing phases of other formulas, so it is taken as level with them, which narrows the chemical potentials' range or fixes them.", "At a charge of −1 the extra electrons spread widely from each of the search's usual starting structures that settled in PBEsol, whose conduction band lies too low. So two distorted starting structures were relaxed again at a k-point where that band lies 0.96 eV higher. None gave a settled structure with those electrons localised in the gap. A DX centre isn't ruled out.", "With the Fermi level less than 2.27 eV above the valence-band top its energy is below zero, so it would form until it had pushed the Fermi level back.", "Only the nearest neighbours are listed, so longer bonds may be left out. HSE06 often makes so wide a gap too narrow, by a few tenths of an eV or, in the widest, by over 2 eV, so levels may lie further from one edge or both than is given, and one just inside the true gap may be missed. The edges' error also passes into the formation energies of charged states, and of those with a shallow or localised carrier.", "The remaining notes are on the crystal's structure and ground state.", "Another structure of this formula, one from the Materials Project in space group Pna2_1, lies 22 meV per atom below the crystal."]}, "run_times": {"this_property": ["Our DFT code, r²SCAN single point (8 atoms, 5×5×5 k-mesh): 5 s on 4 vCPUs (AMD EPYC).", "Our DFT code, HSE06 single point (8 atoms, 5×5×5 k-mesh): 16 s on 16 vCPUs (AMD EPYC).", "Our DFT code, r²SCAN single point with band energies (8 atoms, 6×6×6 k-mesh, bands at 4 k-points): 7 s on 4 vCPUs (AMD EPYC).", "Our DFT code, r²SCAN DFPT Γ-point phonons, permittivity and Born charges with their ground state (8 atoms, 128 k-points, further k-points of its own for the field's response): 21 s on 16 vCPUs (AMD EPYC).", "pydefect, finite-size charge corrections, 5 runs: 2 s each on 4 vCPUs (AMD EPYC), summing to 10 s.", "Its runs, timed or not, include those on the perfect crystal, and any on an element, but not those behind its hull of competing phases."]}}